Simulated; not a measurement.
{"formula": "LaNdH2I4", "space_group": "P-6m2", "property": "effective masses", "method": {"name": "r²SCAN+rVV10 without spin–orbit coupling or phonons, as the bare bands' conductivity masses, averaged over each edge's carriers at 300 K", "program": "Our DFT code and BoltzTraP2 26.3.1", "known_error": "We have no test with 4f electrons in the core, and in our tests against HSE06 with spin–orbit coupling, r²SCAN's mean masses were 8% off for the electrons of 12 semiconductors and 13% off for the holes of nine, which were mostly too light."}, "notes": ["A carrier's mass is the harmonic mean over directions.", "The distance to the next band is the least at one k-point, among the states within 0.1 eV of the edge.", "Spin–orbit coupling on its heavy atoms can change the masses markedly.", "Real 4f levels, which are left out, can lie within the gap, and then take the place of a band edge.", "Coordinates of k are in the reciprocal axes of the conventional cell.", "The remaining notes are on the crystal's structure and ground state.", "Nd is calculated as trivalent, with its 4f electrons held in the core, so their moment and levels are left out. Its PAW file is pslibrary's, regenerated with an added f projector that was set by agreement with VASP.", "The gap in r²SCAN+rVV10 is usually too narrow, but the 4f levels that are left out, above all Pr's and Tb's, can really lie inside a wide gap, and make the real one narrower still.", "With spin–orbit coupling a gap in r²SCAN+rVV10 is usually too narrow, so it needn't be nearer the real one than the gap without.", "The ground state's values with spin–orbit coupling are our DFT code's without it, plus the changes that VASP finds in r²SCAN, since our DFT code can't add it with our PAW files that hold 4f electrons in the core."], "caution": "Some of these results are doubtful; see the notes after them.", "structure": {"cell": {"a": 4.164, "c": 15.546}, "sites": [["La", "1a", 0, 0, 0], ["Nd", "1b", 0, 0, 0.5], ["H", "1c", "1/3", "2/3", 0], ["H", "1f", "2/3", "1/3", 0.5], ["I", "2h", "1/3", "2/3", 0.3621], ["I", "2i", "2/3", "1/3", 0.1416]], "relaxed_in": "r²SCAN+rVV10", "starting_structure": "a calculated one from the Open Quantum Materials Database"}, "values": {"electron_mass_mₑ": 1.9, "electron_masses_by_direction_mₑ": {"in the ab plane": 1.6, "along c": 3.1}, "electron_density_of_states_mass_mₑ": 2.5, "effective_density_of_conduction_states_at_300_K_per_cm3": 9.8e+19, "conduction_bottom_at": "Γ", "distance_to_the_next_conduction_band_eV": 0.32, "hole_mass_mₑ": 2.3, "hole_masses_by_direction_mₑ": {"in the ab plane": 1.6, "along c": 13}, "hole_density_of_states_mass_mₑ": 3.5, "effective_density_of_valence_states_at_300_K_per_cm3": 1.7e+20, "valence_top_at": "Γ", "distance_to_the_next_valence_band_eV": 0.24}, "ground_state": {"method": "r²SCAN+rVV10", "program": "our DFT code", "energy_above_hull_meV_per_atom": 3, "magnetic_order_without_4f_moments": "none"}, "notes_on_the_results": {"notes": ["HSE06 puts the conduction bottom near k = (0.2, 0, 0), so the electrons' masses may differ from these.", "The remaining notes are on the crystal's structure and ground state.", "The ground state's band edges weren't searched for again with spin–orbit coupling, so its gap with that may be too wide."]}, "run_times": {"this_property": ["Our DFT code, r²SCAN+rVV10 single point with band energies, 3 runs (8 atoms, 72 k-points): from 9 s (bands at 2 k-points) to 26 s (bands at 28 k-points) on 4 vCPUs (Intel Xeon), summing to 58 s.", "Our DFT code, r²SCAN+rVV10 single point with band energies, 3 runs (8 atoms, 72 k-points): from 10 s (bands at 80 k-points) to 26 s (bands at 320 k-points) on 16 vCPUs (Intel Xeon), summing to 56 s.", "BoltzTraP2, band interpolation and Boltzmann transport (8 atoms, 10 bands, 157 irreducible k-points): 8 s on 4 vCPUs (AMD EPYC).", "Together these used 19 vCPU-minutes."]}}